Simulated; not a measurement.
{"formula": "PtTe", "space_group": "R-3m", "property": "Bader charges", "method": {"name": "r²SCAN+rVV10, with Bader's analysis of the density", "program": "our DFT code", "known_error": "In our tests on over 100 crystals, our DFT code's and VASP's mean charges of an element differed by 0.01 e in the median, and by about 0.3 e at most, in perchlorates, where our DFT code's match a calculation with all the electrons."}, "notes": ["A Bader charge is not an oxidation state: in a salt it's usually smaller, and in an alloy it also counts how the atoms share the space.", "Our own script averages the atoms' charges, and gives any maximum of the density on a bond between two like atoms of a non-metal or metalloid to those atoms.", "Electrons between the atoms, as in an electride, count as an atom's unless the density has a maximum there.", "The values leave out spin–orbit coupling.", "The remaining notes are on the crystal's structure and ground state.", "A crystal with this formula and space group has been made, but this one began from another, predicted structure, and needn't have the same arrangement of atoms."], "structure": {"cell": {"a": 3.93, "c": 21.781}, "sites": [["Pt", "6c", 0, 0, 0.2008], ["Te", "6c", 0, 0, 0.4075]], "relaxed_in": "r²SCAN+rVV10", "starting_structure": "a calculated one from the Alexandria database"}, "values": {"mean_charges_e": {"Pt": -0.37, "Te": 0.37}, "mean_basin_volumes_Å3": {"Pt": 19.5, "Te": 29.0}}, "ground_state": {"method": "r²SCAN+rVV10", "program": "our DFT code", "energy_above_hull_meV_per_atom": 41, "magnetic_order": "none"}, "notes_on_the_results": {"notes": ["The remaining notes are on the crystal's structure and ground state.", "The crystal lies 41 meV per atom above another structure of this formula, a measured one (COD 8104022) in space group R-3m too but with its atoms arranged differently."]}, "run_times": {"this_property": ["Our DFT code, r²SCAN+rVV10 single point with Bader charges (4 atoms, 2,704 k-points): 30 s on 4 vCPUs (AMD EPYC)."]}}